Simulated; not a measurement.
{"formula": "C8H8CdN4S2", "space_group": "C2/c", "property": "electric field gradients and quadrupole couplings", "method": {"name": "r²SCAN+rVV10", "program": "dft", "known_error": "In our tests on 74 crystals, 83 quadrupole couplings of various elements lay typically 10% from the measured ones, and within 25% four times in five, though small ones can be far off."}, "notes": ["The gradients are for atoms at rest. Vzz is the tensor's principal value of largest size. A coupling is the size of eQVzz/h, for the isotope's tabulated quadrupole moment Q (Stone, IAEA, INDC(NDS)-0833, 2021). A site's number counts its element's sites in the structure's order.", "Our tests had no ²H, and no ¹⁴N in a molecule. Where water or a CH₃, NH₃ or NH₄ group turns, a measured coupling is an average, and can be far smaller.", "The remaining notes are on the crystal's structure and ground state.", "The gap in r²SCAN+rVV10 is typically 20 to 30% too narrow, by our tests."], "values": {"sites": {"Cd": {"Vzz_1e21_V_per_m2": -4.37, "asymmetry": 0.35}, "C1": {"Vzz_1e21_V_per_m2": 3.45, "asymmetry": 0.07}, "C2": {"Vzz_1e21_V_per_m2": 1.28, "asymmetry": 0.25}, "C3": {"Vzz_1e21_V_per_m2": -3.01, "asymmetry": 0.34}, "C4": {"Vzz_1e21_V_per_m2": 1.85, "asymmetry": 0.35}, "C5": {"Vzz_1e21_V_per_m2": -3.23, "asymmetry": 0.06}, "N1": {"Vzz_1e21_V_per_m2": -6.79, "asymmetry": 0.31, "Vzz_axis": "at 70° to the line to its nearest atom, an H", "isotope": "14N", "quadrupole_coupling_size_MHz": 3.36, "highest_NQR_line_MHz": 2.78}, "N2": {"Vzz_1e21_V_per_m2": -3.52, "asymmetry": 0.26, "Vzz_axis": "towards a neighbouring C", "isotope": "14N", "quadrupole_coupling_size_MHz": 1.74, "highest_NQR_line_MHz": 1.42}, "H1": {"Vzz_1e21_V_per_m2": 2.84, "asymmetry": 0.06, "isotope": "2H", "quadrupole_coupling_size_MHz": 0.196, "highest_NQR_line_MHz": 0.15}, "H2": {"Vzz_1e21_V_per_m2": 2.91, "asymmetry": 0.11, "isotope": "2H", "quadrupole_coupling_size_MHz": 0.201, "highest_NQR_line_MHz": 0.157}, "H3": {"Vzz_1e21_V_per_m2": 2.84, "asymmetry": 0.09, "isotope": "2H", "quadrupole_coupling_size_MHz": 0.196, "highest_NQR_line_MHz": 0.151}, "H4": {"Vzz_1e21_V_per_m2": 3.33, "asymmetry": 0.13, "isotope": "2H", "quadrupole_coupling_size_MHz": 0.23, "highest_NQR_line_MHz": 0.18}, "H5": {"Vzz_1e21_V_per_m2": 3.5, "asymmetry": 0.12, "isotope": "2H", "quadrupole_coupling_size_MHz": 0.242, "highest_NQR_line_MHz": 0.189}, "S": {"Vzz_1e21_V_per_m2": 21.1, "asymmetry": 0.26, "isotope": "33S", "quadrupole_coupling_size_MHz": 35.4, "highest_NQR_line_MHz": 17.9}}}, "structure": {"cell": {"a": 10.548, "b": 12.759, "c": 8.339, "beta": 104.73}, "sites": [["Cd", "4e", 0, 0.2109, 0.25], ["C", "4e", 0, 0.5774, 0.25], ["C", "4e", 0, 0.7951, 0.25], ["C", "8f", 0.0597, 0.2597, 0.8937], ["C", "8f", 0.0596, 0.369, 0.8945], ["C", "8f", 0.2311, 0.3813, 0.4633], ["N", "8f", 0.1156, 0.204, 0.042], ["N", "8f", 0.1539, 0.3344, 0.3633], ["H", "4e", 0, 0.4926, 0.25], ["H", "4e", 0, 0.8801, 0.25], ["H", "8f", 0.1047, 0.4111, 1.0077], ["H", "8f", 0.1349, 0.1275, 0.0218], ["H", "8f", 0.1986, 0.2382, 0.1113], ["S", "8f", 0.1631, 0.0513, 0.3978]], "relaxed_in": "r²SCAN+rVV10", "starting_structure": "a measured one from the Crystallography Open Database"}, "ground_state": {"method": "r²SCAN+rVV10", "program": "dft", "energy_above_hull_meV_per_atom": 189, "magnetic_order": "none"}, "notes_on_the_results": {"notes": ["By Löwdin's projections, N1's p orbital along the axis of Vzz holds 1.70 electrons, and the two across it 1.28 each on average; N2's p orbital along the axis of Vzz holds 1.47 electrons, and the two across it 1.25 each on average. These counts move charge from anions to cations, so they compare only between sites with like neighbours, and to about 0.03 electron. In our tests such counts followed large changes of a gradient, but not always those of about 10%."]}, "run_times": {"this_property": ["r²SCAN+rVV10 single point with electric field gradients (46 atoms, 84 k-points): 16 s on 16 vCPUs (AMD EPYC).", "r²SCAN+rVV10 single point (46 atoms, 84 k-points): 28 s on 16 vCPUs (AMD EPYC).", "Together these used 12 vCPU-minutes."]}}